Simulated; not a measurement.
{"formula": "SnGeSe2", "space_group": "R3m", "property": "band gap", "method": {"name": "HSE06, without phonons or spin–orbit coupling, but for the values that name the coupling", "program": "dft", "known_error": "In our tests on 27 semiconductors to which it gave under 1 eV, HSE06 missed the measured gap by 0.2 eV on average."}, "notes": ["HSE06's band edges were sought on its k-mesh, at points where the ground state's bands lie at or near their edges, and where its own levels pointed to a narrower gap. So a place that symmetry doesn't fix is usually taken from those bands, and is only rough.", "The change that spin–orbit coupling makes to the gap is from HSE06 made self-consistent with it.", "The gap with the coupling is the one to compare with measurement.", "In our tests on 16 gaps under 4 eV, HSE06 with the coupling was 0.2 eV narrower than measured on average, and it can be 1 eV narrower in an ionic crystal.", "Coordinates of k are in the reciprocal axes of the conventional cell."], "caution": "The crystal's structure or ground state is in some doubt; see the notes after the results.", "values": {"band_gap_eV": 0.25, "gap_type": "indirect", "valence_top_at": "near k = (0.04, 0.04, 0)", "conduction_bottom_at": "near k = (0.45, 0, 0.91)", "least_direct_gap_eV": 1.4, "least_direct_gap_at": "near k = (0, 0.07, 0.07)", "band_gap_with_spin_orbit_eV": 0.12, "least_direct_gap_with_spin_orbit_eV": 1.22}, "structure": {"cell": {"a": 3.911, "c": 24.044}, "sites": [["Sn", "3a", 0, 0, 0], ["Ge", "3a", 0, 0, 0.1741], ["Se", "3a", 0, 0, 0.6009], ["Se", "3a", 0, 0, 0.786]], "relaxed_in": "r²SCAN+rVV10", "starting_structure": "a calculated one from the Alexandria database"}, "ground_state": {"method": "r²SCAN+rVV10", "program": "dft", "energy_above_hull_meV_per_atom": 84, "band_gap_eV": 0.08, "band_gap_with_spin_orbit_eV": 0.0, "magnetic_order": "none"}, "notes_on_the_results": {"notes": ["The remaining notes are on the crystal's structure and ground state.", "Another structure of this formula, one from the Materials Project in space group Pmc2_1, lies 62 meV per atom below the crystal."]}, "run_times": {"this_property": ["HSE06 single point with band energies, 2 runs (4 atoms): 16 s (49 k-points, bands at 3 k-points) and 60 s (196 k-points, bands at 7 k-points) on 16 vCPUs (Intel Xeon).", "HSE06+SOC single point with band energies (4 atoms, 49 k-points, bands at 3 k-points): 45 s on 16 vCPUs (AMD EPYC).", "Together these used 32 vCPU-minutes."]}}